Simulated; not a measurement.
{"material": "amorphous Al₅₇Si₃₃Y₁₀ oxide", "family": "silicate glasses and oxynitrides", "design": {"base": "Al", "second": "Y", "second_percent": 10, "third": "Si", "third_percent": 33, "fourth": null, "fourth_percent": 0, "nitrogen": 0}, "nominal_atomic_percent": {"Al": 21.39, "O": 62.48, "Si": 12.38, "Y": 3.75}, "method": "One cell of this glass, which learned potentials quenched from the melt and DFT then relaxed. One cell's values scatter about the glass's. Springs kept the hot anions from pairing. So fast a quench leaves more disorder than a real glass has, and the composition may really crystallise or unmix. VASP then calculated the cells in r²SCAN+rVV10 at one k-point, without spin. A cell counts as relaxed if no force is over 0.15 eV/Å. A learned potential proposes how the ions follow a strain or a field, and directions in which it slides are pinned. That can leave one cell's modulus a fifth too high. The moduli are Voigt's averages, an upper bound. Neighbours are counted within 1.32 times the cation's usual distance to its three nearest anions, and their means are over the cations. The mean bond length averages each kind of bond's median. The formation energy is from the elements' crystals and molecules, whose runs had their own cutoff and k-meshes, with no correction. The electrons' responses are plain r²SCAN's. The spectrum is of independent electrons on a finer mesh, with the empty bands raised by HSE06's shift. Tauc's line is fitted where α is 30,000 to 200,000 per cm, and no gap is given where it ends well below the cells' lowest transitions. The index is at 633 nm, from ε∞ in a finite field, with that spectrum's dispersion.", "check_against_measurements": {"summary": "Against measurements on dense films and bulk glasses of oxides and oxynitrides, this method's mean error, and its root-mean-square error in a change, were: density 1% low and 5% (45 cases); Young's modulus 18% low and 21% (29 cases); index 1% high and 3% (34 cases); dielectric constant κ 3% low and 37% (76 cases); Tauc gap 13% low and 23% (31 cases, and 1 with no value). Over amorphous materials of all sorts, they were 1% high and 2% for 50 bond lengths, and 1% high and 13% for 53 coordination numbers. No formation energy or thermal conductivity was compared.", "properties": {"density": {"bar": "met", "least_change_taken_as_resolved": "12%"}, "Young's modulus": {"bar": "missed, with an error in a change of 21% (23% among films), against a bar of 11% and 64% for predicting no change", "least_change_taken_as_resolved": "26%"}, "refractive index": {"bar": "missed, with an error in a change of 4.1% among films, against a bar of 3.5% and 19% for predicting no change", "least_change_taken_as_resolved": "7%"}, "dielectric constant κ": {"bar": "missed, with an error in a change of 37% (45% among films), against a bar of 15% and 90% for predicting no change", "least_change_taken_as_resolved": "57%"}, "Tauc gap": {"bar": "missed, with an error in a change of 23%, against a bar of 9% and 39% for predicting no change", "least_change_taken_as_resolved": "26%"}, "mean bond length": {"bar": "missed, with an error in a change of 2.7% among films, against a bar of 2% and 22% for predicting no change", "least_change_taken_as_resolved": "4%"}, "mean coordination number": {"bar": "missed, with an error in a change of 13% (15% among films), against a bar of 10% and 69% for predicting no change", "least_change_taken_as_resolved": "17%"}}}, "atoms_in_the_cell": {"Al": 20, "O": 60, "Si": 12, "Y": 4}, "density_g_per_cm3": 3.107, "youngs_modulus_gpa": 99.235, "mean_coordination": 4.528, "mean_bond_length_angstrom": 1.854, "formation_energy_ev_per_atom": -3.19, "static_dielectric_constant": 8.323, "refractive_index": 1.645, "tauc_gap_ev": 6.332, "bulk_modulus_gpa": 72.567, "shear_modulus_gpa": 39.005, "electronic_dielectric_constant": 2.668, "hse06_gap_between_levels_at_gamma_ev": 5.825, "failures": [], "structure_from_the_learned_potential": {"cubic_cell_side_angstrom": 10.55, "positions_angstrom": {"Al": [[7.6, 4.734, 7.022], [6.495, 2.112, 5.773], [9.254, 9.218, 2.382], [4.295, 8.864, 2.177], [4.805, 0.961, 8.371], [1.487, 1.098, 8.73], [9.533, 2.444, 6.708], [9.29, 7.435, 7.134], [3.368, 10.259, 4.638], [6.45, 10.31, 3.307], [1.644, 3.634, 7.3], [3.421, 9.356, 7.335], [5.922, 6.458, 5.712], [4.698, 3.805, 7.329], [1.411, 8.173, 2.086], [0.315, 5.246, 5.337], [1.565, 2.631, 3.042], [1.839, 5.237, 1.543], [0.882, 3.206, 0.003], [8.413, 10.167, 5.442]], "O": [[5.37, 3.161, 4.829], [9.195, 1.962, 8.341], [6.303, 8.016, 6.329], [9.942, 10.248, 1.053], [1.117, 2.593, 4.707], [4.481, 10.233, 3.28], [8.101, 6.291, 7.716], [0.118, 8.558, 3.188], [5.595, 2.954, 0.948], [7.924, 3.121, 6.22], [1.023, 1.538, 6.942], [5.496, 0.81, 9.923], [0.861, 1.141, 2.628], [5.742, 5.226, 7.085], [0.374, 10.28, 9.09], [0.044, 3.943, 6.561], [6.481, 6.357, 0.9], [7.373, 4.263, 3.047], [6.793, 0.608, 4.95], [5.185, 10.1, 7.373], [1.845, 8.028, 9.772], [9.647, 1.039, 5.489], [5.52, 2.236, 7.3], [1.875, 6.024, 4.627], [8.195, 8.476, 1.106], [3.941, 6.208, 9.899], [3.752, 1.17, 5.445], [3.396, 8.86, 5.637], [9.754, 3.617, 10.308], [3.092, 0.421, 8.318], [6.581, 0.627, 1.811], [7.766, 10.153, 7.236], [1.324, 1.424, 0.127], [7.449, 5.625, 5.296], [2.984, 7.896, 3.117], [7.561, 4.07, 8.793], [9.743, 5.073, 4.065], [4.081, 8.126, 8.391], [8.177, 9.752, 3.647], [4.248, 3.847, 8.984], [4.155, 8.467, 0.526], [1.492, 2.867, 8.85], [1.018, 3.725, 1.849], [3.359, 5.43, 2.463], [7.985, 6.823, 3.067], [9.866, 8.115, 8.705], [1.614, 8.861, 7.358], [2.153, 4.553, 10.515], [6.886, 8.509, 8.943], [7.8, 1.787, 10.392], [6.0, 8.459, 2.571], [0.048, 6.593, 6.366], [1.971, 9.678, 1.413], [2.274, 5.208, 7.927], [9.424, 8.76, 5.92], [3.304, 2.934, 3.418], [4.66, 6.195, 4.523], [3.234, 3.547, 6.251], [1.543, 10.438, 4.801], [1.028, 6.684, 1.43]], "Si": [[0.766, 1.164, 5.375], [8.197, 5.377, 3.812], [3.464, 7.798, 9.816], [6.495, 9.142, 7.474], [3.798, 2.665, 4.941], [3.101, 4.94, 9.271], [3.232, 6.37, 3.793], [0.815, 8.748, 8.742], [0.9, 0.334, 1.267], [6.294, 1.577, 0.55], [8.56, 2.953, 9.484], [7.13, 7.477, 1.849]], "Y": [[6.453, 6.303, 9.293], [8.646, 9.964, 9.637], [5.34, 4.149, 2.589], [1.0, 8.26, 5.278]]}}, "structure_relaxed_by_dft": {"cubic_cell_side_angstrom": 10.543, "positions_angstrom": {"Al": [[7.615, 4.72, 7.025], [6.51, 2.114, 5.779], [9.232, 9.242, 2.361], [4.314, 8.849, 2.195], [4.795, 0.944, 8.347], [1.467, 1.099, 8.693], [9.575, 2.392, 6.747], [9.285, 7.435, 7.117], [3.364, 10.255, 4.64], [6.437, 10.292, 3.314], [1.673, 3.777, 7.329], [3.415, 9.328, 7.321], [5.935, 6.444, 5.701], [4.726, 3.806, 7.341], [1.399, 8.178, 2.07], [0.305, 5.223, 5.309], [1.568, 2.639, 3.055], [1.829, 5.233, 1.54], [0.907, 3.214, 10.523], [8.401, 10.172, 5.417]], "O": [[5.36, 3.169, 4.869], [9.154, 1.913, 8.381], [6.331, 8.012, 6.3], [9.89, 10.307, 1.054], [1.135, 2.569, 4.728], [4.48, 10.226, 3.286], [8.108, 6.286, 7.7], [0.104, 8.575, 3.165], [5.493, 2.874, 0.994], [7.948, 3.099, 6.255], [0.866, 1.429, 6.953], [5.545, 0.783, 9.871], [0.906, 1.139, 2.619], [5.755, 5.221, 7.074], [0.383, 10.258, 9.106], [0.073, 3.939, 6.571], [6.471, 6.346, 0.897], [7.349, 4.203, 3.042], [6.771, 0.617, 4.932], [5.173, 10.085, 7.341], [1.853, 8.003, 9.764], [9.6, 1.051, 5.413], [5.52, 2.226, 7.301], [1.872, 5.997, 4.614], [8.188, 8.458, 1.118], [3.968, 6.237, 9.954], [3.716, 1.177, 5.457], [3.398, 8.843, 5.62], [9.776, 3.628, 10.276], [3.081, 0.415, 8.292], [6.573, 0.555, 1.784], [7.756, 10.182, 7.205], [1.305, 1.44, 0.092], [7.453, 5.583, 5.29], [2.973, 7.895, 3.103], [7.558, 4.076, 8.797], [9.734, 4.996, 4.044], [4.093, 8.118, 8.392], [8.156, 9.727, 3.644], [4.27, 3.888, 8.992], [4.161, 8.524, 0.532], [1.517, 2.877, 8.794], [1.032, 3.712, 1.839], [3.353, 5.437, 2.446], [7.983, 6.767, 3.067], [9.858, 8.105, 8.684], [1.615, 8.837, 7.351], [2.159, 4.561, 10.502], [6.909, 8.527, 8.913], [7.78, 1.844, 10.449], [5.995, 8.414, 2.606], [0.026, 6.575, 6.325], [1.922, 9.666, 1.352], [2.308, 5.308, 7.961], [9.42, 8.771, 5.921], [3.295, 2.967, 3.449], [4.66, 6.191, 4.517], [3.23, 3.566, 6.29], [1.54, 10.414, 4.786], [1.017, 6.679, 1.436]], "Si": [[0.732, 1.131, 5.355], [8.186, 5.316, 3.8], [3.478, 7.82, 9.828], [6.499, 9.148, 7.443], [3.782, 2.677, 4.971], [3.138, 4.989, 9.298], [3.231, 6.367, 3.786], [0.816, 8.727, 8.741], [0.881, 0.353, 1.242], [6.268, 1.546, 0.56], [8.548, 2.961, 9.502], [7.134, 7.451, 1.863]], "Y": [[6.476, 6.333, 9.288], [8.634, 10.03, 9.589], [5.312, 4.14, 2.589], [0.988, 8.251, 5.259]]}}, "run_times": ["melt and quench on the learned potential PET-MAD-S 1.6 (with VASP's single points, to correct its pressure), 6 runs (96 to 104 atoms): 2,626 to 3,083 s each on 4 vCPUs (Intel Xeon).", "r²SCAN+rVV10 relaxation in VASP, 6 runs (96 to 104 atoms): 202 to 407 s each on 16 vCPUs (AMD EPYC, Intel Xeon).", "r²SCAN response to a field in VASP, 4 runs (96 to 101 atoms): 778 to 1,209 s each on 16 vCPUs (AMD EPYC, Intel Xeon).", "r²SCAN+rVV10 force constants in VASP, 4 runs (96 to 101 atoms): 399 to 796 s each on 16 vCPUs (AMD EPYC, Intel Xeon).", "r²SCAN+rVV10 elastic constants in VASP, 6 runs (96 to 104 atoms): 599 to 1,033 s each on 16 vCPUs (AMD EPYC, Intel Xeon).", "HSE06 levels in VASP, 4 runs (96 to 101 atoms): 95 to 187 s each on 16 vCPUs (AMD EPYC, Intel Xeon).", "r²SCAN optical spectrum in VASP, 4 runs (96 to 101 atoms): 438 to 586 s each on 16 vCPUs (AMD EPYC)."]}